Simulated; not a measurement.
{"formula": "ScTaN2", "space_group": "P6_3/mmc", "property": "electric field gradients and quadrupole couplings", "method": {"name": "r²SCAN", "program": "dft", "known_error": "In our tests on 74 crystals, 83 quadrupole couplings of various elements lay typically 10% from the measured ones, and within 25% four times in five, though small ones can be far off."}, "notes": ["The gradients are for atoms at rest. Vzz is the tensor's principal value of largest size. A coupling is the size of eQVzz/h, for the isotope's tabulated quadrupole moment Q (Stone, IAEA, INDC(NDS)-0833, 2021).", "Spin–orbit coupling is left out, which can move the gradients at and beside Ta. In our tests it moved some heavy elements' by next to nothing, and Bi's in Bi₂Se₃ by over half."], "caution": "Some of these results are doubtful; see the notes after them.", "values": {"sites": {"Sc": {"Vzz_1e21_V_per_m2": -0.18, "asymmetry": 0.0, "Vzz_axis": "along c", "isotope": "45Sc", "quadrupole_coupling_size_MHz": 0.951, "highest_NQR_line_MHz": 0.204}, "Ta": {"Vzz_1e21_V_per_m2": 3.84, "asymmetry": 0.0, "isotope": "181Ta", "quadrupole_coupling_size_MHz": 294, "highest_NQR_line_MHz": 63.1}, "N": {"Vzz_1e21_V_per_m2": -0.84, "asymmetry": 0.0, "isotope": "14N", "quadrupole_coupling_size_MHz": 0.416, "highest_NQR_line_MHz": 0.312}}}, "structure": {"cell": {"a": 3.058, "c": 10.591}, "sites": [["Sc", "2a", 0, 0, 0], ["Ta", "2c", "1/3", "2/3", 0.25], ["N", "4f", "1/3", "2/3", 0.6241]], "relaxed_in": "r²SCAN", "starting_structure": "a calculated one from the Materials Project"}, "ground_state": {"method": "r²SCAN", "program": "dft", "energy_above_hull_meV_per_atom": 0, "magnetic_order": "none"}, "notes_on_the_results": {"notes": ["At Ta and N, a coarser mesh of k-points may change the gradient by up to a quarter, or by 0.04 × 10²¹ V/m² where it is small.", "The remaining notes are on the crystal's structure and ground state.", "The ground state's bands, in r²SCAN, touch or overlap only slightly, and that functional can close a real gap."]}, "run_times": {"this_property": ["r²SCAN single point with electric field gradients (8 atoms, 5,832 k-points): 9 s on 16 vCPUs (AMD EPYC).", "r²SCAN single point with electric field gradients (8 atoms, 2,646 k-points): 9 s on 4 vCPUs (AMD EPYC).", "Together these used 3.0 vCPU-minutes."]}}